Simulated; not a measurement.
{"formula": "Cs3LiCd2F9", "space_group": "P-3m1", "property": "relaxed structure and formation energy", "method": {"name": "r²SCAN", "program": "dft", "known_error": "On oxides and halides in our tests, it missed measured formation enthalpies by 0.07 eV per atom and volumes by 1% on average. Its competing phases and elements may have used any of our builds. Put on one zero, their energies agreed within 0.13 meV per atom in nine of ten, but about one magnetic run in fifty ended in another state."}, "notes": ["A learned potential took the relaxation's first steps, and DFT finished it. No distortion of lower symmetry was looked for, except any that an order of spins or orbitals brings, so the crystal may be unstable against one.", "The hull is built from a list of measured and predicted phases of these elements, in the same method. Most of those were relaxed by a learned potential and then loosely by DFT, which in a few left the potential's cell as it was.", "The states at the Fermi level are averaged over about 0.1 eV.", "A label such as Cs1 counts that element's sites, in the structure's order.", "The formation energy is relative to bcc Cs, bcc Li, hcp Cd and F₂ molecules.", "Our list of phases has no other structure of this formula, so none was compared.", "Without a U, r²SCAN can turn an insulating oxide or halide with moments into a metal.", "r²SCAN can give a metal moments that are too large, or that the real one lacks, and can choose the wrong order."], "caution": "Some of these results are doubtful; see the notes after them.", "structure": {"cell": {"a": 6.188, "c": 7.609}, "sites": [["Cs", "1a", 0, 0, 0], ["Cs", "2d", "1/3", "2/3", 0.343], ["Li", "1b", 0, 0, 0.5], ["Cd", "2d", "1/3", "2/3", 0.8256], ["F", "3e", 0.5, 0, 0], ["F", "6i", 0.1645, 0.8355, 0.6683]], "relaxed_in": "r²SCAN", "before_relaxation": {"source": "a calculated one from the Alexandria database", "space_group": "P-3m1", "cell": {"a": 6.299, "c": 7.764}, "sites": [["Cs", "1a", 0, 0, 0], ["Cs", "2d", "1/3", "2/3", 0.3435], ["Li", "1b", 0, 0, 0.5], ["Cd", "2d", "1/3", "2/3", 0.8256], ["F", "3e", 0.5, 0, 0], ["F", "6i", 0.1647, 0.8353, 0.6682]]}}, "values": {"formation_energy_eV_per_atom": -2.619, "energy_above_hull_meV_per_atom": 33, "cohesive_energy_eV_per_atom": 3.53, "band_gap_eV": 0.0, "states_at_fermi_level_per_eV_per_atom": 0.21, "unenhanced_sommerfeld_coefficient_mJ_per_K2_per_mol_of_atoms": 0.51, "density_g_per_cm3": 5.27, "volume_Å3_per_atom": 16.82, "magnetic_order": "ferromagnetic", "kind_of_order_is_decided_in_this_method": false, "net_moment_μB_per_formula_unit": 1.0, "dimensions_of_bonding": 3, "is_polar": false, "nearest_neighbours_Å": {"Cd–F": 2.17, "Li–F": 2.18, "Cs–F": 3.07}, "neighbours": {"Cs1": "12 F (6 at 3.08 and 6 at 3.09 Å) [CsF₁₂ cuboctahedron]", "Cs2": "12 F (3 at 3.07, 6 at 3.10 and 3 at 3.16 Å) [CsF₁₂ cuboctahedron]", "Li": "6 F at 2.18 Å [LiF₆ octahedron]", "Cd": "6 F (3 at 2.17 and 3 at 2.23 Å) [CdF₆ octahedron]", "F1": "2 Cd at 2.23 Å (180° apart) and 4 Cs (2 at 3.09 and 2 at 3.16 Å)", "F2": "1 Cd at 2.17 Å, 1 Li at 2.18 Å and 4 Cs (1 at 3.07, 1 at 3.08 and 2 at 3.10 Å)"}, "shortest_distances_of_other_pairs_Å": {"Cs–Cd": 3.67, "Cs–Li": 3.77}, "lowest_mixture_of_other_formulas": [{"formula": "CsCdF3", "space_group": "Pm-3m", "share_of_atoms": 0.667, "formation_energy_eV_per_atom": -2.729, "structure_is_from": "the Materials Project"}, {"formula": "CsF2", "space_group": "I4/mmm", "share_of_atoms": 0.2, "formation_energy_eV_per_atom": -2.049, "structure_is_from": "Alexandria"}, {"formula": "LiF", "space_group": "Fm-3m", "share_of_atoms": 0.133, "formation_energy_eV_per_atom": -3.171, "structure_is_from": "the Materials Project"}], "energy_above_that_mixture_meV_per_atom": 33}, "notes_on_the_results": {"notes": ["Through its 6 F, Li shares corners with 6 Cd. Through its 6 F, Cd shares corners with 3 Li and 3 Cd (Cd–F–Cd 180°). That count leaves out Cs.", "The magnetic order is undecided, since a rougher run with opposed spins, which are slight within the atomic spheres, ended near or below parallel spins and wasn't followed up.", "Its Fermi level lies about 0.2 eV below a gap of about 5.3 eV, with 1 hole between them for every 15 atoms."]}, "run_times": {"relaxation_and_ground_state": ["The learned potential PET-MAD, first guess at the structure, which DFT may not use (15 atoms): 11 s on 4 vCPUs (Intel Xeon).", "r²SCAN single point, 6 runs (15 atoms): from 8 s (36 k-points, spin-polarised) to 30 s (135 k-points, spin-polarised, light settings) on 4 vCPUs, summing to 95 s.", "r²SCAN single point, 6 runs: from 7 s (15 atoms, 448 k-points) to 27 s (30 atoms, 72 k-points, spin-polarised, light settings) on 16 vCPUs (Intel Xeon), summing to 97 s.", "r²SCAN relaxation (15 atoms, 144 k-points, spin-polarised, 5 steps): 17 s on 16 vCPUs (Intel Xeon).", "r²SCAN single point with band energies, 2 runs (15 atoms, 448 k-points, spin-polarised): 17 s (bands at 18 k-points) and 33 s (bands at 117 k-points) on 16 vCPUs.", "Together these used 51 vCPU-minutes."]}}